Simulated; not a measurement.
{"formula": "ScRhZn4", "space_group": "F-43m", "property": "surface energy and band edges", "of": {"face": "(1 0 0)", "terminations": ["2 Zn, with Sc at 0.87 Å beneath it as cut", "Rh, with 2 Zn at 0.88 Å beneath it as cut"]}, "method": {"name": "r²SCAN on a slab, with HSE06 for the band edges that are marked so", "program": "dft", "known_error": "In our tests on ten faces, ionisation energies were on average 0.4 eV off in HSE06 and 0.8 in r²SCAN, and up to 1.1 and 1.7 too low (MgO), and seven faces' affinities 0.3 and 0.4 eV off on average, and up to 0.9 and 1.2; the surface energy is untested."}, "notes": ["The band edges given are the crystal's own.", "The surface stress is rough: in our test on one face of a metal, it went from 0.8 to 1.9 N/m with the mesh and the thickness.", "The cut breaks 24.4 Rh–Zn (2.90 Å), 16.3 Sc–Zn (2.91 Å), 16.3 Zn–Zn (2.49 Å) and 8.1 Sc–Rh (3.03 Å) bonds per nm², for the two new faces together.", "The slab's two sides differ, so its energy and stress are their means, and any pair of numbers is in the order of the terminations.", "The slab is bare and stoichiometric. A learned potential (PET-OMat) chose its cut and starting positions, from which r²SCAN relaxed it, with its middle held. A reconstruction may have been missed.", "The remaining notes are on the crystal's structure and ground state.", "In an intermetallic compound, boride, carbide or silicide of a transition metal, the gap in r²SCAN can be too wide as well as too narrow."], "caution": "Some of these results are doubtful; see the notes after them.", "values": {"mean_surface_energy_J_per_m2": 1.84, "ionisation_energy_eV": [4.32, 4.21], "electron_affinity_eV": [3.85, 3.73], "ionisation_energy_hse06_eV": [4.26, 4.19], "electron_affinity_hse06_eV": [3.71, 3.64], "work_function_eV": [4.63, 4.51], "mean_tensile_surface_stress_averaged_over_directions_N_per_m": 1.9, "outer_atoms_move_out_from_slab_middle_A": [{"Zn": 0.11}, {"Rh": -0.43}]}, "structure": {"cell": {"a": 7.007}, "sites": [["Sc", "4a", 0, 0, 0], ["Rh", "4c", 0.25, 0.25, 0.25], ["Zn", "16e", 0.6243, 0.6243, 0.6243]], "relaxed_in": "r²SCAN", "starting_structure": "a calculated one from the Alexandria database", "slab": {"atoms": 36, "thickness_A": 21.0, "surface_cell": {"a": 4.95, "b": 4.95, "gamma": 90.0}}}, "ground_state": {"method": "r²SCAN", "program": "dft", "energy_above_hull_meV_per_atom": 0, "magnetic_order": "none"}, "notes_on_the_results": {"notes": ["The slab has no gap, because its faces have states of their own or charge passes between them. Moments or a larger reconstruction could open a gap and lower the energy.", "In the slab's middle the Fermi level lies 0.3 eV under the crystal's gap. In a thick crystal, charge would pass between the face and the inside and bend the bands, so the ionisation energy and the affinity may be too low by about as much.", "The band edges in HSE06 rest on its gap for the crystal, of 0.55 eV. In our tests on eight semiconductors of Ru or Ir, HSE06's gaps were 0.3 eV wider than measured on average, and r²SCAN's were the nearer in six.", "HSE06 was run on a mesh that is coarse for a slab with no gap, so its band edges are less sure.", "Another cut of this face gives 1.74 J/m²."]}, "run_times": {"this_property": ["The learned potential PET-OMat, first guess at the structure, which DFT may not use (6 atoms): 11 s on 4 vCPUs (AMD EPYC).", "The learned potential PET-OMat, screening and relaxations of candidate slabs, 3 runs (at most 128 atoms): from 32 s (1 face) to 3.8 min (7 faces) on 16 vCPUs, summing to 4.9 min.", "r²SCAN single point, 19 runs: from 26 s (36 atoms, 36 k-points, cell with vacuum) to 9.2 min (96 atoms, 48 k-points, cell with vacuum) on 16 vCPUs (Intel Xeon), summing to 34 min.", "r²SCAN single point, 10 runs: from 13 s (6 atoms, 324 k-points) to 3.0 min (6 atoms, 2,376 k-points) on 4 vCPUs (Intel Xeon), summing to 9.7 min.", "r²SCAN relaxation in a fixed cell, 15 runs (cell with vacuum): from 16 s (24 atoms, 25 k-points, 6 steps) to 5.6 min (96 atoms, 24 k-points, 5 steps) on 16 vCPUs (Intel Xeon), summing to 23 min.", "HSE06 single point with band energies (6 atoms, 6×6×6 k-mesh, bands at 2 k-points): 24 s on 16 vCPUs (AMD EPYC).", "r²SCAN single point with band energies (6 atoms, 6×6×6 k-mesh, bands at 1 k-point): 5 s on 4 vCPUs (Intel Xeon).", "HSE06 single point, 5 runs (cell with vacuum): from 81 s (24 atoms, 25 k-points) to 6.2 min (60 atoms, 9 k-points) on 16 vCPUs (Intel Xeon), summing to 15 min.", "Together these used 21 vCPU-hours.", "These runs were for 5 cuts of its faces together."]}}